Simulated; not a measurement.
{"material": "Pd₃B on AlP(110)", "family": "metallic compounds on III–V and II–VI semiconductors", "design": {"semiconductor": "AlP", "face": "(110)", "contact": "Pd3B"}, "name": "Pd₃B on AlP(110)", "semiconductor": "AlP", "semiconductor_face": "(110)", "contact": "Pd3B", "contact_structure": "relaxed from COD 1511295", "contact_space_group": "Pnma", "spin": "none, so any magnetic order is left out", "terminating_element": null, "segregated_element": null, "method": "Periodic cells of alternating semiconductor and contact, each with two interfaces and its own orientation of the contact, which takes the strain. The learned potential PET-MAD chose each cell's endings and arrangement. Our DFT code then relaxed all but the semiconductor's middle in r²SCAN (PAW, 480 eV). A barrier joins r²SCAN's Fermi level to the bulk's HSE06 band edges through the electrostatic potential in that middle, with spin–orbit coupling in the valence edge. It and the interface energy are means of the cell's two interfaces. The interface energy is against the bulk semiconductor and the strained contact, whose strain energy is the learned potential's, at the chemical potentials given, which are in the middle of any range that is left free, and against the pure element for any added atoms. That with no reservoir has each cell at the potentials that favour it least, of those that the two crystals allow. A relaxation has settled once its forces are under 0.12 eV/Å and the next step promises under 0.03 eV, or once they are under 0.35 eV/Å and two steps have gained under 0.03 eV.", "check_against_measurements": {"summary": "This method failed its comparison with measurements on such contacts. Against 47 published barriers of cleanly laid contacts on III–V crystals, nearly all pure metals and two on an antimony-covered face, it was 0.30 eV off (root mean square), and 0.19 eV too low on average. The difference between two contacts on one crystal was 0.22 eV off, which is worse than the 0.17 eV of predicting none, though the difference between two semiconductors under one metal did beat that. These compounds, the ordered alloys and interface energies are unchecked. So these values are this method's, and aren't known to be a real contact's.", "properties": {}}, "notes": ["every interface is clean and at 0 K; the search lets the outer 3 to 4 Å of each crystal mix, which for a reactive metal can take up most or all of the contact, as that may be only 11 Å thick", "the search is short and can miss the lowest arrangement, and the barriers have no image lowering or band bending", "the k-mesh is shifted to leave out the zone's centre, so states at a band's very edge aren't sampled; a negative barrier means that the Fermi level lies in the band, and its size is rough", "VASP supplied the band edges' small steps from the k-mesh to the true extrema, and the spin–orbit shift"], "caution": "Some of these results are doubtful; see the notes after them.", "electron_barrier_eV": 0.9, "hole_barrier_eV": 1.35, "hse06_band_gap_eV": 2.26, "interface_energy_J_per_m2": 0.3, "interface_energy_with_no_reservoir_J_per_m2": 0.69, "values_are": "means over the cells", "cells_without_a_result": 0, "barrier_standard_error_eV": 0.09, "barrier_standard_error_is": "from these cells' scatter", "chemical_potentials_against_the_elements_eV": {"Al": -0.75, "P": -0.75, "Pd": -0.18, "B": -0.55}, "cells": [{"contact_face": "(010)", "contact_strains_percent": [-0.2, -0.4], "area_angstrom2": 105.9, "formula": "Al64B32P61Pd115", "electron_barrier_eV": 0.99, "hole_barrier_eV": 1.27, "interface_energy_J_per_m2": 0.34, "rough_electron_barriers_at_the_semiconductors_upper_and_lower_faces_from_the_field_in_its_middle_eV": [1.04, 0.94], "k_mesh": [6, 2, 1], "largest_force_eV_per_angstrom": 0.074, "relaxation_settled": true, "thickest_mixed_layer_angstrom": 2.4, "contact_atoms": 147, "contact_atoms_over_3.6_angstrom_from_the_semiconductors": 92, "structure_from_the_learned_potential": {"lattice_angstrom": [[0.0, 5.472, 0.0], [-19.346, 0.0, 0.0], [0.287, 1.832, 41.506]], "species": ["B", "B", "B", "B", "B", "B", "Pd", "B", "Pd", "Pd", "Pd", "B", "Pd", "Pd", "Pd", "Pd", "Pd", "Pd", "Pd", "Pd", "Pd", "Pd", "Pd", "Pd", "Al", "Al", "Al", "Pd", "Pd", "Pd", "Pd", "Pd", "P", "Al", "Al", "P", "Al", "Pd", "Pd", "Pd", "Pd", "Al", "Al", "P", "P", "P", "Al", "P", "P", "Al", "Al", "Al", "P", "Al", "Al", "Al", "P", "Al", "P", "P", "P", "Al", "P", "Al", "P", "Al", "P", "Al", "P", "Al", "P", "Al", "P", "Al", "P", "Al", "P", "Al", "P", "Al", "P", "Al", "P", "Al", "P", "Al", "P", "Al", "P", "Al", "P", "Al", "P", "Al", "P", "Al", "P", "Al", "P", "Al", "P", "Al", "P", "Al", "P", "Al", "P", "Al", "P", "Al", "P", "Al", "P", "Al", "P", "Al", "P", "Al", "P", "Al", "P", "Al", "P", "Al", "P", "Al", "P", "Al", "P", "Al", "P", "P", "P", "P", "P", "P", "Al", "Al", "Al", "Al", "Al", "P", "Al", "P", "Al", "Al", "Al", "P", "Al", "P", "P", "Pd", "Pd", "Pd", "Pd", "P", "P", "P", "Al", "P", "Pd", "Pd", "Pd", "Pd", "Pd", "Pd", "Al", "Al", "Pd", "Pd", "Pd", "Pd", "Pd", "Pd", "Pd", "Pd", "Pd", "Pd", "Pd", "Pd", "Pd", "Pd", "Pd", "Pd", "B", "B", "B", "B", "B", "B", "B", "B", "Pd", "Pd", "Pd", "Pd", "Pd", "Pd", "Pd", "Pd", "Pd", "Pd", "Pd", "Pd", "Pd", "Pd", "Pd", "Pd", "Pd", "Pd", "Pd", "Pd", "Pd", "Pd", "Pd", "Pd", "B", "B", "B", "B", "B", "B", "B", "B", "Pd", "Pd", "Pd", "Pd", "Pd", "Pd", "Pd", "Pd", "Pd", "Pd", "Pd", "Pd", "Pd", "Pd", "Pd", "Pd", "Pd", "Pd", "Pd", "Pd", "B", "B", "B", "B", "Pd", "Pd", "Pd", "Pd", "B", "B", "B", "B", "Pd", "Pd", "Pd", "Pd", "Pd", "Pd", "Pd", "Pd", "Pd", "Pd", "Pd", "Pd", "Pd", "Pd", "Pd", "Pd"], "cartesian_positions_angstrom": [[-15.694, 4.402, -15.251], [-7.866, 1.599, -15.224], [-5.986, 4.327, -15.155], [-17.595, 1.659, -15.184], [-10.909, 4.341, -15.121], [-12.606, 1.664, -15.144], [-9.852, 2.443, -15.09], [-1.22, 4.382, -14.784], [-8.932, 5.153, -15.064], [-13.684, 5.268, -15.073], [-4.898, 2.423, -14.941], [-2.876, 1.662, -14.842], [-14.585, 2.478, -15.08], [-4.07, 5.176, -14.856], [-18.607, 5.224, -14.888], [-0.178, 2.465, -14.704], [-16.991, 3.245, -13.769], [-7.244, 3.16, -13.738], [-16.185, 0.583, -13.777], [-12.215, 3.216, -13.686], [-6.61, 0.411, -13.603], [-1.766, 0.511, -13.385], [-11.368, 0.517, -13.498], [-2.572, 3.247, -13.328], [-14.702, 4.059, -13.145], [-8.985, 1.213, -13.049], [-4.274, 1.202, -12.792], [-9.627, 3.859, -12.529], [-19.251, 4.093, -12.317], [-18.452, 1.284, -12.174], [-4.917, 4.29, -12.114], [-13.906, 0.63, -11.916], [-7.299, 4.474, -11.747], [-16.031, 2.092, -11.655], [-1.232, 2.298, -11.456], [-11.677, 4.62, -11.56], [-11.415, 2.112, -11.466], [-16.592, 4.596, -11.408], [-7.846, 2.223, -11.116], [-13.731, 3.355, -11.044], [-3.702, 2.351, -10.728], [0.013, 5.244, -10.124], [-4.102, 5.295, -9.962], [-17.302, 1.182, -9.821], [-5.83, 1.611, -9.729], [-9.718, 1.539, -9.716], [-7.654, 5.557, -9.67], [-1.965, 1.09, -9.539], [-13.414, 1.47, -9.542], [-15.16, 5.334, -9.618], [-11.52, 5.512, -9.404], [-17.42, 2.648, -7.856], [-19.332, 4.051, -7.945], [-1.937, 2.693, -7.778], [-9.649, 2.793, -7.714], [-5.804, 2.784, -7.708], [-3.871, 4.125, -7.826], [-13.544, 2.779, -7.605], [-7.741, 4.18, -7.736], [-15.49, 4.052, -7.679], [-11.59, 4.095, -7.581], [-11.583, 0.049, -5.727], [-13.553, 1.335, -5.76], [-7.72, 0.031, -5.78], [-9.648, 1.396, -5.804], [-3.853, -0.001, -5.841], [-5.788, 1.382, -5.8], [-0.002, -0.062, -5.901], [-1.914, 1.363, -5.808], [-15.514, -0.003, -5.786], [-17.438, 1.363, -5.848], [-9.673, 2.736, -3.869], [-11.608, 4.104, -3.869], [-5.804, 2.736, -3.869], [-7.738, 4.104, -3.869], [-1.935, 2.736, -3.869], [-3.869, 4.104, -3.869], [-17.412, 2.736, -3.869], [0.0, 4.104, -3.869], [-13.542, 2.736, -3.869], [-15.477, 4.104, -3.869], [-7.738, 0.0, -1.935], [-9.673, 1.368, -1.935], [-3.869, 0.0, -1.935], [-5.804, 1.368, -1.935], [0.0, 0.0, -1.935], [-1.935, 1.368, -1.935], [-15.477, 0.0, -1.935], [-17.412, 1.368, -1.935], [-11.608, 0.0, -1.935], [-13.542, 1.368, -1.935], [-5.804, 2.736, 0.0], [-7.738, 4.104, 0.0], [-1.935, 2.736, 0.0], [-3.869, 4.104, 0.0], [-17.412, 2.736, 0.0], [0.0, 4.104, 0.0], [-13.542, 2.736, 0.0], [-15.477, 4.104, 0.0], [-9.673, 2.736, 0.0], [-11.608, 4.104, 0.0], [-3.869, 0.0, 1.935], [-5.804, 1.368, 1.935], [0.0, 0.0, 1.935], [-1.935, 1.368, 1.935], [-15.477, 0.0, 1.935], [-17.412, 1.368, 1.935], [-11.608, 0.0, 1.935], [-13.542, 1.368, 1.935], [-7.738, 0.0, 1.935], [-9.673, 1.368, 1.935], [-1.935, 2.736, 3.869], [-3.869, 4.104, 3.869], [-17.412, 2.736, 3.869], [0.0, 4.104, 3.869], [-13.542, 2.736, 3.869], [-15.477, 4.104, 3.869], [-9.673, 2.736, 3.869], [-11.608, 4.104, 3.869], [-5.804, 2.736, 3.869], [-7.738, 4.104, 3.869], [-0.037, -0.026, 5.827], [-1.948, 1.38, 5.85], [-15.483, 0.022, 5.77], [-17.444, 1.335, 5.752], [-11.579, -0.01, 5.817], [-13.517, 1.343, 5.768], [-7.735, 0.018, 5.806], [-9.669, 1.382, 5.811], [-3.873, 0.001, 5.816], [-5.8, 1.381, 5.824], [-15.479, 4.031, 7.629], [-7.746, 4.147, 7.763], [-0.025, 4.071, 7.78], [-3.887, 4.094, 7.764], [-11.584, 4.112, 7.79], [-13.51, 2.756, 7.643], [-17.437, 2.705, 7.661], [-5.848, 2.749, 7.775], [-9.652, 2.741, 7.759], [-1.949, 2.704, 7.846], [-17.345, 1.172, 9.443], [-15.44, 5.291, 9.618], [-13.602, 1.324, 9.5], [-3.893, 5.471, 9.669], [-0.038, 5.438, 9.742], [-11.586, 5.489, 9.748], [-9.652, 1.365, 9.69], [-7.751, 5.342, 9.852], [-5.936, 1.499, 9.805], [-1.929, 1.419, 9.878], [-15.508, 2.728, 10.44], [-7.93, 2.788, 10.813], [-4.09, 1.954, 11.276], [-18.068, 2.218, 11.33], [-4.438, 4.305, 11.704], [-14.296, 4.28, 11.716], [-0.038, 4.192, 11.821], [-12.99, 1.6, 11.787], [-9.597, 4.121, 11.798], [-10.602, 1.994, 11.893], [-16.616, 4.964, 12.043], [-11.879, 4.714, 12.054], [-1.434, 2.326, 12.089], [-6.732, 4.845, 12.209], [-2.185, 5.098, 12.293], [-6.174, 2.269, 12.691], [-16.102, 2.168, 12.852], [-19.006, 0.355, 13.516], [-9.18, 0.204, 13.459], [-4.541, 0.364, 13.611], [-14.339, 0.366, 13.521], [-8.532, 2.976, 13.59], [-3.74, 3.139, 13.685], [-13.626, 3.098, 13.623], [-18.425, 3.126, 13.758], [-11.814, 1.05, 14.535], [-10.972, 3.765, 14.697], [-2.202, 1.146, 14.894], [-15.943, 3.88, 14.894], [-6.133, 3.835, 14.921], [-6.97, 1.08, 14.889], [-1.35, 3.9, 15.01], [-16.808, 1.123, 15.005], [-9.916, 1.892, 14.96], [-17.902, 4.709, 15.122], [-5.031, 1.963, 15.098], [-0.304, 1.97, 15.13], [-3.277, 4.71, 15.124], [-8.087, 4.628, 15.022], [-14.87, 1.989, 15.129], [-12.788, 4.709, 15.175], [-9.372, 0.33, 16.23], [-14.208, 0.358, 16.262], [-19.124, 0.376, 16.387], [-4.531, 0.368, 16.384], [-8.674, 3.059, 16.306], [-13.51, 3.084, 16.314], [-18.382, 3.11, 16.462], [-3.827, 3.103, 16.414], [-6.97, 5.027, 17.414], [-11.779, 5.004, 17.274], [-16.645, 5.061, 17.428], [-2.145, 5.045, 17.515], [-6.267, 2.302, 17.417], [-11.108, 2.255, 17.291], [-15.926, 2.299, 17.427], [-1.454, 2.307, 17.505], [-8.598, 1.548, 18.755], [-13.431, 1.563, 18.75], [-18.285, 1.572, 18.873], [-3.769, 1.565, 18.879], [-9.481, 4.294, 18.729], [-14.312, 4.311, 18.761], [-19.17, 4.316, 18.899], [-4.647, 4.302, 18.852], [-7.509, 3.474, 18.808], [-12.335, 3.474, 18.675], [-17.2, 3.485, 18.776], [-2.669, 3.486, 18.904], [-5.744, 0.741, 18.784], [-10.568, 0.746, 18.705], [-15.41, 0.752, 18.828], [-0.92, 0.755, 18.89], [-6.273, 2.31, 20.159], [-11.104, 2.326, 20.063], [-15.958, 2.339, 20.168], [-1.424, 2.321, 20.261], [-6.974, 5.054, 20.168], [-11.811, 5.056, 20.051], [-16.665, 5.056, 20.159], [-2.159, 5.059, 20.267], [-9.408, 0.361, 21.21], [-14.233, 0.376, 21.212], [-19.08, 0.348, 21.354], [-4.573, 0.371, 21.354], [-8.694, 3.097, 21.219], [-13.516, 3.113, 21.212], [-18.369, 3.118, 21.391], [-3.859, 3.082, 21.323], [-7.065, 1.107, 22.626], [-11.899, 1.115, 22.564], [-16.766, 1.127, 22.623], [-2.227, 1.111, 22.758], [-9.923, 1.928, 22.578], [-14.785, 1.953, 22.573], [-0.263, 1.933, 22.696], [-5.085, 1.931, 22.75], [-6.172, 3.838, 22.642], [-11.023, 3.837, 22.577], [-15.858, 3.867, 22.6], [-1.372, 3.853, 22.766], [-8.157, 4.663, 22.584], [-13.0, 4.681, 22.587], [-17.844, 4.68, 22.792], [-3.337, 4.664, 22.667], [-9.422, 0.348, 23.942], [-14.256, 0.389, 23.949], [-19.118, 0.4, 24.112], [-4.527, 0.354, 24.106], [-8.676, 3.087, 23.964], [-13.505, 3.099, 23.944], [-18.443, 3.127, 24.152], [-3.816, 3.107, 24.072], [-6.999, 5.048, 25.064], [-11.855, 5.079, 25.032], [-16.696, 5.072, 25.034], [-2.128, 5.054, 25.329], [-6.231, 2.315, 25.115], [-11.081, 2.317, 25.118], [-15.964, 2.352, 25.022], [-1.467, 2.3, 25.308]]}, "structure_relaxed_in_r2scan": {"lattice_angstrom": [[0.0, 5.472, 0.0], [-19.346, 0.0, 0.0], [0.3, 1.793, 41.504]], "species": ["B", "B", "B", "B", "B", "B", "Pd", "B", "Pd", "Pd", "Pd", "B", "Pd", "Pd", "Pd", "Pd", "Pd", "Pd", "Pd", "Pd", "Pd", "Pd", "Pd", "Pd", "Al", "Al", "Al", "Pd", "Pd", "Pd", "Pd", "Pd", "P", "Al", "Al", "P", "Al", "Pd", "Pd", "Pd", "Pd", "Al", "Al", "P", "P", "P", "Al", "P", "P", "Al", "Al", "Al", "P", "Al", "Al", "Al", "P", "Al", "P", "P", "P", "Al", "P", "Al", "P", "Al", "P", "Al", "P", "Al", "P", "Al", "P", "Al", "P", "Al", "P", "Al", "P", "Al", "P", "Al", "P", "Al", "P", "Al", "P", "Al", "P", "Al", "P", "Al", "P", "Al", "P", "Al", "P", "Al", "P", "Al", "P", "Al", "P", "Al", "P", "Al", "P", "Al", "P", "Al", "P", "Al", "P", "Al", "P", "Al", "P", "Al", "P", "Al", "P", "Al", "P", "Al", "P", "Al", "P", "Al", "P", "Al", "P", "P", "P", "P", "P", "P", "Al", "Al", "Al", "Al", "Al", "P", "Al", "P", "Al", "Al", "Al", "P", "Al", "P", "P", "Pd", "Pd", "Pd", "Pd", "P", "P", "P", "Al", "P", "Pd", "Pd", "Pd", "Pd", "Pd", "Pd", "Al", "Al", "Pd", "Pd", "Pd", "Pd", "Pd", "Pd", "Pd", "Pd", "Pd", "Pd", "Pd", "Pd", "Pd", "Pd", "Pd", "Pd", "B", "B", "B", "B", "B", "B", "B", "B", "Pd", "Pd", "Pd", "Pd", "Pd", "Pd", "Pd", "Pd", "Pd", "Pd", "Pd", "Pd", "Pd", "Pd", "Pd", "Pd", "Pd", "Pd", "Pd", "Pd", "Pd", "Pd", "Pd", "Pd", "B", "B", "B", "B", "B", "B", "B", "B", "Pd", "Pd", "Pd", "Pd", "Pd", "Pd", "Pd", "Pd", "Pd", "Pd", "Pd", "Pd", "Pd", "Pd", "Pd", "Pd", "Pd", "Pd", "Pd", "Pd", "B", "B", "B", "B", "Pd", "Pd", "Pd", "Pd", "B", "B", "B", "B", "Pd", "Pd", "Pd", "Pd", "Pd", "Pd", "Pd", "Pd", "Pd", "Pd", "Pd", "Pd", "Pd", "Pd", "Pd", "Pd"], "cartesian_positions_angstrom": [[-15.731, 4.431, -15.228], [-7.858, 1.616, -15.206], [-5.982, 4.338, -15.164], [-17.592, 1.663, -15.172], [-10.902, 4.361, -15.191], [-12.61, 1.69, -15.11], [-9.856, 2.463, -15.109], [-1.23, 4.397, -14.829], [-8.948, 5.189, -15.096], [-13.727, 5.296, -15.08], [-4.879, 2.45, -14.989], [-2.855, 1.69, -14.88], [-14.593, 2.503, -15.081], [-4.065, 5.213, -14.898], [-18.615, 5.237, -14.916], [-0.186, 2.484, -14.764], [-17.024, 3.248, -13.746], [-7.18, 3.097, -13.7], [-16.196, 0.605, -13.77], [-12.187, 3.284, -13.686], [-6.638, 0.361, -13.599], [-1.767, 0.544, -13.428], [-11.406, 0.581, -13.5], [-2.545, 3.271, -13.364], [-14.726, 4.052, -13.131], [-9.008, 1.25, -13.05], [-4.292, 1.257, -12.82], [-9.531, 3.962, -12.529], [-19.298, 4.109, -12.319], [-18.481, 1.29, -12.227], [-4.833, 4.332, -12.175], [-13.967, 0.561, -11.862], [-7.199, 4.411, -11.733], [-16.052, 2.098, -11.64], [-1.267, 2.3, -11.463], [-11.653, 4.63, -11.576], [-11.286, 2.168, -11.491], [-16.642, 4.636, -11.415], [-7.909, 2.231, -11.049], [-13.657, 3.256, -11.08], [-3.74, 2.354, -10.747], [-0.0, 5.237, -10.119], [-4.057, 5.296, -9.995], [-17.325, 1.158, -9.796], [-5.85, 1.584, -9.703], [-9.753, 1.477, -9.687], [-7.645, 5.513, -9.679], [-1.951, 1.098, -9.53], [-13.468, 1.416, -9.508], [-15.228, 5.327, -9.587], [-11.578, 5.491, -9.42], [-17.445, 2.632, -7.844], [-19.333, 4.056, -7.939], [-1.933, 2.692, -7.774], [-9.655, 2.784, -7.709], [-5.795, 2.777, -7.708], [-3.868, 4.127, -7.841], [-13.564, 2.766, -7.611], [-7.741, 4.164, -7.738], [-15.514, 4.028, -7.668], [-11.607, 4.077, -7.597], [-11.588, 0.039, -5.741], [-13.556, 1.331, -5.758], [-7.723, 0.025, -5.784], [-9.652, 1.387, -5.799], [-3.847, -0.004, -5.849], [-5.788, 1.375, -5.798], [-0.003, -0.067, -5.902], [-1.914, 1.362, -5.807], [-15.517, -0.006, -5.79], [-17.442, 1.353, -5.84], [-9.673, 2.736, -3.869], [-11.608, 4.104, -3.869], [-5.804, 2.736, -3.869], [-7.738, 4.104, -3.869], [-1.935, 2.736, -3.869], [-3.869, 4.104, -3.869], [-17.412, 2.736, -3.869], [0.0, 4.104, -3.869], [-13.542, 2.736, -3.869], [-15.477, 4.104, -3.869], [-7.738, 0.0, -1.935], [-9.673, 1.368, -1.935], [-3.869, 0.0, -1.935], [-5.804, 1.368, -1.935], [0.0, 0.0, -1.935], [-1.935, 1.368, -1.935], [-15.477, 0.0, -1.935], [-17.412, 1.368, -1.935], [-11.608, 0.0, -1.935], [-13.542, 1.368, -1.935], [-5.804, 2.736, 0.0], [-7.738, 4.104, 0.0], [-1.935, 2.736, 0.0], [-3.869, 4.104, 0.0], [-17.412, 2.736, 0.0], [0.0, 4.104, 0.0], [-13.542, 2.736, 0.0], [-15.477, 4.104, 0.0], [-9.673, 2.736, 0.0], [-11.608, 4.104, 0.0], [-3.869, 0.0, 1.935], [-5.804, 1.368, 1.935], [0.0, 0.0, 1.935], [-1.935, 1.368, 1.935], [-15.477, 0.0, 1.935], [-17.412, 1.368, 1.935], [-11.608, 0.0, 1.935], [-13.542, 1.368, 1.935], [-7.738, 0.0, 1.935], [-9.673, 1.368, 1.935], [-1.935, 2.736, 3.869], [-3.869, 4.104, 3.869], [-17.412, 2.736, 3.869], [0.0, 4.104, 3.869], [-13.542, 2.736, 3.869], [-15.477, 4.104, 3.869], [-9.673, 2.736, 3.869], [-11.608, 4.104, 3.869], [-5.804, 2.736, 3.869], [-7.738, 4.104, 3.869], [-0.034, -0.034, 5.835], [-1.942, 1.381, 5.86], [-15.478, 0.024, 5.773], [-17.443, 1.33, 5.748], [-11.567, -0.02, 5.826], [-13.505, 1.333, 5.759], [-7.731, 0.026, 5.796], [-9.668, 1.385, 5.808], [-3.863, -0.004, 5.823], [-5.79, 1.376, 5.813], [-15.458, 4.013, 7.611], [-7.736, 4.145, 7.731], [-0.002, 4.06, 7.79], [-3.887, 4.096, 7.782], [-11.57, 4.12, 7.818], [-13.485, 2.753, 7.623], [-17.41, 2.693, 7.656], [-5.852, 2.749, 7.753], [-9.634, 2.742, 7.759], [-1.942, 2.707, 7.865], [-17.264, 1.148, 9.419], [-15.396, 5.239, 9.608], [-13.602, 1.329, 9.476], [-3.948, 5.478, 9.688], [0.024, 5.453, 9.731], [-11.574, 5.539, 9.759], [-9.595, 1.346, 9.666], [-7.715, 5.311, 9.834], [-5.978, 1.519, 9.776], [-1.92, 1.367, 9.867], [-15.424, 2.677, 10.564], [-7.982, 2.852, 10.826], [-4.089, 1.993, 11.241], [-18.094, 2.242, 11.262], [-4.496, 4.342, 11.76], [-14.311, 4.391, 11.71], [-0.039, 4.243, 11.803], [-13.023, 1.673, 11.779], [-9.637, 4.12, 11.866], [-10.622, 1.967, 11.874], [-16.643, 4.907, 12.07], [-11.884, 4.75, 12.067], [-1.457, 2.373, 12.033], [-6.774, 4.851, 12.262], [-2.192, 5.136, 12.328], [-6.225, 2.223, 12.65], [-16.206, 2.154, 12.882], [-19.001, 0.407, 13.554], [-9.191, 0.231, 13.513], [-4.545, 0.4, 13.627], [-14.359, 0.443, 13.518], [-8.556, 2.982, 13.627], [-3.753, 3.161, 13.691], [-13.667, 3.167, 13.612], [-18.454, 3.167, 13.73], [-11.835, 1.093, 14.591], [-10.969, 3.794, 14.764], [-2.221, 1.157, 14.964], [-15.972, 3.893, 14.926], [-6.127, 3.861, 14.964], [-6.984, 1.108, 14.928], [-1.365, 3.907, 15.011], [-16.824, 1.14, 15.056], [-9.916, 1.907, 15.011], [-17.936, 4.729, 15.117], [-5.044, 1.976, 15.125], [-0.292, 1.963, 15.106], [-3.29, 4.719, 15.147], [-8.084, 4.656, 15.048], [-14.878, 2.004, 15.135], [-12.778, 4.746, 15.221], [-9.398, 0.329, 16.266], [-14.236, 0.353, 16.265], [-19.154, 0.371, 16.397], [-4.556, 0.357, 16.401], [-8.649, 3.065, 16.329], [-13.499, 3.076, 16.298], [-18.39, 3.111, 16.438], [-3.81, 3.089, 16.414], [-6.992, 5.034, 17.447], [-11.814, 5.015, 17.313], [-16.672, 5.063, 17.454], [-2.171, 5.037, 17.53], [-6.249, 2.305, 17.448], [-11.086, 2.28, 17.326], [-15.915, 2.302, 17.439], [-1.434, 2.313, 17.524], [-8.598, 1.527, 18.786], [-13.416, 1.532, 18.753], [-18.279, 1.554, 18.871], [-3.766, 1.538, 18.891], [-9.488, 4.275, 18.756], [-14.326, 4.278, 18.775], [-19.171, 4.291, 18.898], [-4.657, 4.275, 18.867], [-7.5, 3.452, 18.815], [-12.34, 3.455, 18.711], [-17.19, 3.464, 18.798], [-2.676, 3.458, 18.916], [-5.752, 0.721, 18.81], [-10.579, 0.73, 18.718], [-15.41, 0.727, 18.821], [-0.93, 0.734, 18.885], [-6.257, 2.308, 20.17], [-11.086, 2.329, 20.072], [-15.93, 2.336, 20.159], [-1.405, 2.322, 20.252], [-6.996, 5.046, 20.175], [-11.827, 5.06, 20.062], [-16.684, 5.054, 20.163], [-2.167, 5.058, 20.253], [-9.426, 0.353, 21.236], [-14.254, 0.366, 21.227], [-19.095, 0.344, 21.356], [-4.585, 0.36, 21.348], [-8.68, 3.082, 21.241], [-13.495, 3.112, 21.224], [-18.344, 3.102, 21.37], [-3.837, 3.082, 21.329], [-7.067, 1.126, 22.63], [-11.906, 1.138, 22.555], [-16.76, 1.143, 22.622], [-2.227, 1.126, 22.73], [-9.926, 1.949, 22.597], [-14.766, 1.967, 22.569], [-0.254, 1.947, 22.695], [-5.067, 1.945, 22.72], [-6.166, 3.857, 22.656], [-11.014, 3.865, 22.588], [-15.86, 3.884, 22.605], [-1.351, 3.87, 22.744], [-8.16, 4.682, 22.586], [-12.998, 4.7, 22.591], [-17.854, 4.693, 22.743], [-3.329, 4.679, 22.675], [-9.429, 0.36, 23.95], [-14.267, 0.388, 23.946], [-19.113, 0.386, 24.09], [-4.544, 0.348, 24.08], [-8.654, 3.099, 23.962], [-13.505, 3.1, 23.936], [-18.407, 3.118, 24.114], [-3.796, 3.096, 24.051], [-7.007, 5.049, 25.098], [-11.87, 5.074, 25.038], [-16.698, 5.07, 25.064], [-2.123, 5.057, 25.291], [-6.212, 2.316, 25.124], [-11.097, 2.318, 25.112], [-15.952, 2.346, 25.028], [-1.436, 2.297, 25.275]]}}, {"contact_face": "(001)", "contact_strains_percent": [1.4, -0.2], "area_angstrom2": 42.3, "formula": "Al28B10P28Pd39", "electron_barrier_eV": 0.73, "hole_barrier_eV": 1.53, "interface_energy_J_per_m2": 0.38, "rough_electron_barriers_at_the_semiconductors_upper_and_lower_faces_from_the_field_in_its_middle_eV": [0.66, 0.79], "k_mesh": [6, 4, 1], "largest_force_eV_per_angstrom": 0.061, "relaxation_settled": true, "thickest_mixed_layer_angstrom": 0.8, "contact_atoms": 49, "contact_atoms_over_3.6_angstrom_from_the_semiconductors": 33, "structure_from_the_learned_potential": {"lattice_angstrom": [[0.0, 5.472, 0.0], [-7.738, 0.0, 0.0], [-3.25, -0.421, 41.523]], "species": ["Pd", "Pd", "Pd", "B", "B", "Pd", "Pd", "Pd", "Pd", "Pd", "Pd", "Al", "Al", "P", "P", "Pd", "P", "P", "Al", "Al", "Al", "Al", "P", "P", "Al", "P", "Al", "P", "Al", "P", "Al", "P", "Al", "P", "Al", "P", "Al", "P", "Al", "P", "Al", "P", "Al", "P", "Al", "P", "Al", "P", "Al", "P", "Al", "P", "P", "P", "Al", "Al", "Al", "Al", "P", "P", "Al", "P", "Al", "P", "Pd", "P", "Pd", "P", "Al", "Al", "Pd", "Pd", "Pd", "Pd", "Pd", "Pd", "B", "B", "Pd", "Pd", "Pd", "Pd", "Pd", "Pd", "B", "B", "Pd", "Pd", "Pd", "Pd", "Pd", "Pd", "B", "B", "Pd", "Pd", "Pd", "Pd", "Pd", "Pd", "B", "B", "Pd", "Pd", "Pd"], "cartesian_positions_angstrom": [[-3.614, 5.017, -15.695], [-0.88, 5.077, -15.702], [-6.146, 1.159, -15.604], [-2.234, 3.445, -15.205], [-5.956, 4.714, -14.638], [-2.239, 1.609, -14.094], [-7.382, 3.213, -14.051], [-4.628, 3.165, -13.82], [-4.748, 0.41, -13.314], [-7.492, 0.491, -13.183], [-2.081, 4.327, -13.144], [-6.154, 2.257, -11.981], [-1.255, 2.116, -11.932], [-3.932, 4.351, -11.8], [-0.028, 4.171, -11.667], [-3.683, 2.025, -11.317], [-5.803, 1.415, -9.692], [-1.922, 1.362, -9.68], [-7.712, 5.451, -9.682], [-3.906, 5.431, -9.648], [-1.914, 2.743, -7.745], [-5.81, 2.739, -7.735], [-3.864, 4.079, -7.726], [-7.73, 4.112, -7.731], [-3.865, 0.003, -5.799], [-5.801, 1.367, -5.808], [0.001, 0.006, -5.792], [-1.931, 1.373, -5.814], [-1.935, 2.736, -3.869], [-3.869, 4.104, -3.869], [-5.804, 2.736, -3.869], [0.0, 4.104, -3.869], [0.0, 0.0, -1.935], [-1.935, 1.368, -1.935], [-3.869, 0.0, -1.935], [-5.804, 1.368, -1.935], [-5.804, 2.736, 0.0], [0.0, 4.104, 0.0], [-1.935, 2.736, 0.0], [-3.869, 4.104, 0.0], [-3.869, 0.0, 1.935], [-5.804, 1.368, 1.935], [0.0, 0.0, 1.935], [-1.935, 1.368, 1.935], [-1.935, 2.736, 3.869], [-3.869, 4.104, 3.869], [-5.804, 2.736, 3.869], [0.0, 4.104, 3.869], [-0.005, -0.001, 5.798], [-1.94, 1.364, 5.803], [-3.872, -0.007, 5.81], [-5.804, 1.36, 5.8], [-0.005, 4.086, 7.731], [-3.876, 4.106, 7.769], [-5.8, 2.732, 7.719], [-1.952, 2.731, 7.73], [-7.743, 5.478, 9.632], [-3.884, 5.458, 9.727], [-5.808, 1.355, 9.651], [-1.95, 1.338, 9.652], [-1.974, 2.713, 11.551], [-0.091, 4.219, 11.616], [-5.819, 2.694, 11.574], [-3.874, 4.108, 11.702], [-7.713, 2.445, 13.242], [-5.65, 1.189, 13.578], [-5.478, 4.287, 13.678], [-2.147, 1.579, 13.701], [-0.198, 5.258, 13.896], [-3.107, 4.894, 13.964], [-4.092, 1.993, 15.111], [-1.61, 3.411, 15.271], [-6.752, 1.715, 15.61], [-1.565, 0.582, 16.048], [-6.839, 4.465, 16.079], [-4.099, 4.71, 16.197], [-5.318, 3.014, 16.678], [-1.62, 4.269, 17.291], [-2.99, 2.639, 17.732], [-5.398, 1.114, 17.81], [-0.26, 2.686, 17.857], [-0.208, 5.434, 18.467], [-2.942, 5.398, 18.573], [-5.49, 3.863, 18.628], [-1.612, 1.515, 19.052], [-5.493, 0.315, 19.778], [-1.648, 3.412, 20.163], [-4.104, 1.895, 20.261], [-6.867, 1.884, 20.265], [-6.888, 4.621, 20.939], [-4.123, 4.624, 20.973], [-1.609, 0.674, 21.037], [-5.501, 3.055, 21.492], [-1.61, 4.238, 22.152], [-5.485, 1.14, 22.606], [-2.992, 2.669, 22.674], [-0.234, 2.67, 22.668], [-0.233, 5.404, 23.386], [-2.986, 5.413, 23.384], [-5.491, 3.879, 23.467], [-1.596, 1.499, 23.889], [-5.518, 0.328, 24.59], [-1.616, 3.438, 24.98], [-4.125, 1.907, 25.09], [-6.912, 1.881, 25.124]]}, "structure_relaxed_in_r2scan": {"lattice_angstrom": [[0.0, 5.472, 0.0], [-7.738, 0.0, 0.0], [-3.244, -0.486, 41.478]], "species": ["Pd", "Pd", "Pd", "B", "B", "Pd", "Pd", "Pd", "Pd", "Pd", "Pd", "Al", "Al", "P", "P", "Pd", "P", "P", "Al", "Al", "Al", "Al", "P", "P", "Al", "P", "Al", "P", "Al", "P", "Al", "P", "Al", "P", "Al", "P", "Al", "P", "Al", "P", "Al", "P", "Al", "P", "Al", "P", "Al", "P", "Al", "P", "Al", "P", "P", "P", "Al", "Al", "Al", "Al", "P", "P", "Al", "P", "Al", "P", "Pd", "P", "Pd", "P", "Al", "Al", "Pd", "Pd", "Pd", "Pd", "Pd", "Pd", "B", "B", "Pd", "Pd", "Pd", "Pd", "Pd", "Pd", "B", "B", "Pd", "Pd", "Pd", "Pd", "Pd", "Pd", "B", "B", "Pd", "Pd", "Pd", "Pd", "Pd", "Pd", "B", "B", "Pd", "Pd", "Pd"], "cartesian_positions_angstrom": [[-3.61, 5.048, -15.678], [-0.867, 5.12, -15.712], [-6.123, 1.187, -15.619], [-2.213, 3.495, -15.266], [-5.899, 4.77, -14.657], [-2.217, 1.635, -14.169], [-7.337, 3.226, -14.082], [-4.619, 3.241, -13.762], [-4.717, 0.507, -13.307], [-7.478, 0.489, -13.215], [-2.039, 4.31, -13.178], [-6.189, 2.257, -11.993], [-1.307, 2.088, -11.972], [-3.89, 4.428, -11.857], [-0.086, 4.148, -11.654], [-3.72, 2.123, -11.226], [-5.832, 1.383, -9.7], [-1.931, 1.343, -9.684], [-7.742, 5.423, -9.686], [-3.907, 5.428, -9.65], [-1.921, 2.728, -7.76], [-5.825, 2.717, -7.747], [-3.877, 4.066, -7.735], [-7.739, 4.1, -7.728], [-3.87, -0.006, -5.81], [-5.805, 1.362, -5.803], [-0.003, 0.001, -5.8], [-1.938, 1.367, -5.811], [-1.935, 2.736, -3.869], [-3.869, 4.104, -3.869], [-5.804, 2.736, -3.869], [0.0, 4.104, -3.869], [0.0, 0.0, -1.935], [-1.935, 1.368, -1.935], [-3.869, 0.0, -1.935], [-5.804, 1.368, -1.935], [-5.804, 2.736, 0.0], [0.0, 4.104, 0.0], [-1.935, 2.736, 0.0], [-3.869, 4.104, 0.0], [-3.869, 0.0, 1.935], [-5.804, 1.368, 1.935], [0.0, 0.0, 1.935], [-1.935, 1.368, 1.935], [-1.935, 2.736, 3.869], [-3.869, 4.104, 3.869], [-5.804, 2.736, 3.869], [0.0, 4.104, 3.869], [-0.004, 0.002, 5.811], [-1.939, 1.375, 5.807], [-3.87, -0.001, 5.819], [-5.804, 1.37, 5.804], [-0.003, 4.108, 7.755], [-3.876, 4.124, 7.782], [-5.8, 2.749, 7.729], [-1.948, 2.748, 7.74], [-7.734, 5.493, 9.68], [-3.883, 5.487, 9.748], [-5.806, 1.392, 9.661], [-1.945, 1.361, 9.656], [-1.988, 2.747, 11.543], [-0.084, 4.254, 11.688], [-5.768, 2.701, 11.614], [-3.863, 4.154, 11.733], [-7.746, 2.365, 13.159], [-5.659, 1.164, 13.531], [-5.511, 4.253, 13.749], [-2.232, 1.631, 13.691], [-0.206, 5.281, 13.976], [-3.106, 4.916, 13.986], [-4.13, 1.968, 15.112], [-1.573, 3.407, 15.266], [-6.776, 1.776, 15.554], [-1.58, 0.587, 16.086], [-6.845, 4.526, 16.18], [-4.12, 4.692, 16.195], [-5.35, 2.999, 16.702], [-1.592, 4.249, 17.324], [-2.992, 2.638, 17.703], [-5.449, 1.099, 17.786], [-0.264, 2.636, 17.839], [-0.248, 5.403, 18.535], [-2.968, 5.367, 18.561], [-5.478, 3.829, 18.654], [-1.667, 1.512, 19.042], [-5.457, 0.288, 19.76], [-1.621, 3.414, 20.141], [-4.072, 1.877, 20.205], [-6.829, 1.868, 20.235], [-6.855, 4.612, 20.946], [-4.105, 4.612, 20.975], [-1.592, 0.672, 21.028], [-5.468, 3.022, 21.47], [-1.599, 4.232, 22.149], [-5.462, 1.102, 22.56], [-2.982, 2.64, 22.611], [-0.227, 2.648, 22.602], [-0.217, 5.381, 23.364], [-2.968, 5.391, 23.363], [-5.497, 3.843, 23.439], [-1.579, 1.488, 23.827], [-5.511, 0.293, 24.546], [-1.609, 3.411, 24.921], [-4.109, 1.891, 25.009], [-6.898, 1.86, 25.055]]}}, {"contact_face": "(010)", "contact_strains_percent": [6.2, -0.2], "area_angstrom2": 84.7, "formula": "Al53B24P50Pd85", "electron_barrier_eV": 0.99, "hole_barrier_eV": 1.27, "interface_energy_J_per_m2": 0.18, "k_mesh": [6, 2, 1], "largest_force_eV_per_angstrom": 0.118, "relaxation_settled": true, "thickest_mixed_layer_angstrom": 2.6, "contact_atoms": 109, "contact_atoms_over_3.6_angstrom_from_the_semiconductors": 60, "structure_from_the_learned_potential": {"lattice_angstrom": [[0.0, 5.472, 0.0], [-15.477, 0.0, 0.0], [5.536, -0.387, 41.313]], "species": ["B", "B", "B", "B", "B", "B", "Pd", "Pd", "Pd", "Pd", "Pd", "Pd", "Pd", "Pd", "Pd", "Pd", "Pd", "Pd", "Al", "Al", "Al", "Pd", "Pd", "Pd", "P", "P", "P", "Pd", "Pd", "Pd", "Al", "Pd", "P", "Al", "P", "Al", "P", "Al", "Al", "P", "Al", "Al", "Al", "Al", "P", "P", "P", "P", "Al", "P", "Al", "P", "Al", "P", "Al", "P", "Al", "P", "Al", "P", "Al", "P", "Al", "P", "Al", "P", "Al", "P", "Al", "P", "Al", "P", "Al", "P", "Al", "P", "Al", "P", "Al", "P", "Al", "P", "Al", "P", "Al", "P", "Al", "P", "Al", "P", "Al", "P", "Al", "P", "Al", "P", "Al", "P", "Al", "P", "Al", "P", "Al", "P", "P", "P", "P", "P", "Al", "Al", "Al", "Al", "Al", "Al", "P", "Al", "Al", "P", "P", "P", "Pd", "P", "Pd", "P", "Pd", "Al", "P", "Pd", "Pd", "Al", "Al", "Al", "Pd", "Pd", "Pd", "Pd", "Pd", "Pd", "Pd", "Al", "Pd", "Pd", "Pd", "Pd", "Pd", "Pd", "B", "B", "B", "B", "B", "B", "Pd", "Pd", "Pd", "Pd", "Pd", "Pd", "Pd", "Pd", "Pd", "Pd", "Pd", "Pd", "Pd", "Pd", "Pd", "Pd", "Pd", "Pd", "B", "B", "B", "B", "B", "B", "Pd", "Pd", "Pd", "Pd", "Pd", "Pd", "Pd", "Pd", "Pd", "Pd", "Pd", "Pd", "B", "B", "B", "Pd", "Pd", "Pd", "Pd", "Pd", "Pd", "B", "B", "B", "Pd", "Pd", "Pd", "Pd", "Pd", "Pd", "Pd", "Pd", "Pd", "Pd", "Pd", "Pd"], "cartesian_positions_angstrom": [[-8.914, 4.744, -15.578], [-11.486, 1.944, -15.494], [-1.227, 2.114, -15.648], [-6.232, 2.04, -15.493], [-3.806, 4.781, -15.522], [-14.17, 4.775, -15.448], [-1.969, 5.707, -15.04], [-8.087, 2.955, -14.948], [-13.265, 2.909, -14.956], [-3.056, 2.92, -14.927], [-7.128, 5.721, -14.861], [-12.321, 5.62, -14.706], [-0.334, 2.754, -13.849], [-4.489, 5.584, -13.668], [-15.088, 5.503, -13.61], [-5.642, 2.677, -13.54], [-9.602, 5.008, -13.581], [-10.787, 2.324, -13.526], [-8.356, 1.503, -12.952], [-2.047, 1.285, -12.758], [-13.16, 1.406, -12.73], [-2.367, 4.189, -12.513], [-13.323, 3.897, -12.289], [-6.939, 4.936, -12.175], [-11.089, 4.35, -11.95], [-0.17, 4.176, -11.724], [-4.607, 4.271, -11.724], [-3.909, 1.973, -11.336], [-15.22, 1.858, -11.343], [-9.03, 3.199, -11.298], [-6.592, 2.623, -11.238], [-11.729, 2.316, -10.79], [-1.986, 1.403, -9.851], [-7.781, 5.352, -9.843], [-9.591, 1.48, -9.713], [-11.502, 5.394, -9.798], [-13.549, 1.246, -9.639], [-0.11, 5.371, -9.675], [-3.908, 5.386, -9.69], [-5.836, 1.327, -9.468], [-1.955, 2.683, -7.818], [-13.518, 2.712, -7.775], [-9.639, 2.737, -7.716], [-5.838, 2.781, -7.632], [-11.579, 4.109, -7.782], [-7.75, 4.149, -7.754], [-0.013, 4.05, -7.738], [-3.862, 4.076, -7.733], [-11.609, 0.0, -5.818], [-13.54, 1.372, -5.812], [-7.745, 0.012, -5.802], [-9.677, 1.368, -5.792], [-3.852, 0.001, -5.805], [-5.797, 1.358, -5.764], [0.003, -0.007, -5.814], [-1.926, 1.369, -5.833], [-9.673, 2.736, -3.869], [-11.608, 4.104, -3.869], [-5.804, 2.736, -3.869], [-7.738, 4.104, -3.869], [-1.935, 2.736, -3.869], [-3.869, 4.104, -3.869], [-13.542, 2.736, -3.869], [0.0, 4.104, -3.869], [-7.738, 0.0, -1.935], [-9.673, 1.368, -1.935], [-3.869, 0.0, -1.935], [-5.804, 1.368, -1.935], [0.0, 0.0, -1.935], [-1.935, 1.368, -1.935], [-11.608, 0.0, -1.935], [-13.542, 1.368, -1.935], [-5.804, 2.736, 0.0], [-7.738, 4.104, 0.0], [-1.935, 2.736, 0.0], [-3.869, 4.104, 0.0], [-13.542, 2.736, 0.0], [0.0, 4.104, 0.0], [-9.673, 2.736, 0.0], [-11.608, 4.104, 0.0], [-3.869, 0.0, 1.935], [-5.804, 1.368, 1.935], [0.0, 0.0, 1.935], [-1.935, 1.368, 1.935], [-11.608, 0.0, 1.935], [-13.542, 1.368, 1.935], [-7.738, 0.0, 1.935], [-9.673, 1.368, 1.935], [-1.935, 2.736, 3.869], [-3.869, 4.104, 3.869], [-13.542, 2.736, 3.869], [0.0, 4.104, 3.869], [-9.673, 2.736, 3.869], [-11.608, 4.104, 3.869], [-5.804, 2.736, 3.869], [-7.738, 4.104, 3.869], [0.016, 0.02, 5.787], [-1.93, 1.356, 5.786], [-11.611, -0.005, 5.824], [-13.528, 1.386, 5.826], [-7.77, 0.009, 5.786], [-9.696, 1.392, 5.846], [-3.865, -0.013, 5.794], [-5.812, 1.342, 5.802], [-3.862, 4.02, 7.677], [-7.762, 4.06, 7.678], [-15.464, 4.123, 7.71], [-11.63, 4.173, 7.822], [-1.886, 2.727, 7.709], [-5.819, 2.709, 7.732], [-13.549, 2.768, 7.774], [-9.728, 2.746, 7.83], [-7.809, 5.435, 9.556], [-3.805, 5.437, 9.533], [-1.827, 1.264, 9.561], [-15.339, 5.383, 9.72], [-11.708, 5.621, 9.75], [-5.762, 1.339, 9.677], [-13.628, 1.587, 9.842], [-9.704, 1.456, 9.846], [-13.918, 3.709, 11.183], [-7.919, 3.94, 11.442], [-7.596, 1.669, 11.472], [-3.527, 4.16, 11.536], [-5.855, 5.002, 11.537], [-2.386, 2.026, 11.682], [-11.736, 4.358, 11.814], [-4.984, 2.379, 11.696], [-9.966, 2.873, 11.865], [-14.48, 1.769, 12.507], [-0.195, 4.626, 12.573], [-10.852, 0.799, 12.968], [-3.726, 0.381, 13.059], [-8.539, 5.274, 13.255], [-13.258, 5.359, 13.573], [-12.215, 2.738, 13.601], [-2.23, 3.731, 13.656], [-1.202, 1.207, 13.657], [-6.737, 3.283, 13.695], [-6.238, 0.885, 13.705], [-9.403, 2.002, 14.777], [-10.502, 4.706, 15.027], [-14.488, 1.993, 15.066], [-4.211, 2.05, 15.085], [-0.061, 4.654, 15.124], [-5.056, 4.799, 15.271], [-3.028, 5.495, 15.069], [-1.009, 2.781, 15.4], [-8.605, 5.622, 15.459], [-11.22, 2.843, 15.534], [-6.014, 2.953, 15.652], [-13.728, 5.605, 15.658], [-7.781, 3.902, 16.297], [-12.89, 3.861, 16.352], [-2.536, 3.931, 16.413], [-6.916, 1.16, 16.267], [-12.023, 1.134, 16.32], [-1.816, 1.148, 16.378], [-5.158, 3.115, 17.588], [-10.293, 3.072, 17.472], [-15.502, 3.035, 17.485], [-4.308, 0.426, 17.632], [-9.438, 0.394, 17.423], [-14.628, 0.308, 17.57], [-7.79, 2.482, 18.766], [-12.995, 2.451, 18.739], [-2.661, 2.472, 18.811], [-6.8, 5.209, 18.763], [-11.893, 5.188, 18.722], [-1.62, 5.212, 18.8], [-5.758, 1.604, 19.026], [-10.966, 1.637, 18.959], [-0.629, 1.632, 18.974], [-3.654, 4.382, 18.971], [-8.82, 4.373, 18.843], [-13.899, 4.37, 19.025], [-5.066, 3.212, 20.275], [-10.199, 3.244, 20.17], [-15.395, 3.261, 20.181], [-4.323, 0.466, 20.307], [-9.465, 0.504, 20.129], [-14.64, 0.525, 20.234], [-7.633, 4.035, 21.223], [-12.798, 4.046, 21.128], [-2.473, 4.006, 21.176], [-6.913, 1.281, 21.17], [-12.037, 1.308, 21.096], [-1.731, 1.291, 21.199], [-8.318, 5.636, 22.489], [-13.499, 5.655, 22.38], [-3.226, 5.642, 22.355], [-5.209, 4.788, 22.698], [-10.354, 4.838, 22.539], [-0.044, 4.809, 22.6], [-4.154, 2.065, 22.692], [-9.299, 2.072, 22.573], [-14.491, 2.096, 22.577], [-6.17, 2.889, 22.39], [-11.307, 2.917, 22.326], [-1.042, 2.908, 22.444], [-7.67, 4.188, 23.944], [-12.858, 4.178, 23.822], [-2.516, 4.216, 23.843], [-6.82, 1.444, 23.867], [-12.003, 1.46, 23.768], [-1.648, 1.447, 23.896], [-5.128, 3.383, 25.13], [-10.266, 3.442, 24.911], [-15.44, 3.434, 25.046], [-4.221, 0.668, 25.129], [-9.405, 0.682, 25.033], [-14.546, 0.678, 24.976]]}, "structure_relaxed_in_r2scan": {"lattice_angstrom": [[0.0, 5.472, 0.0], [-15.477, 0.0, 0.0], [5.524, -0.425, 41.289]], "species": ["B", "B", "B", "B", "B", "B", "Pd", "Pd", "Pd", "Pd", "Pd", "Pd", "Pd", "Pd", "Pd", "Pd", "Pd", "Pd", "Al", "Al", "Al", "Pd", "Pd", "Pd", "P", "P", "P", "Pd", "Pd", "Pd", "Al", "Pd", "P", "Al", "P", "Al", "P", "Al", "Al", "P", "Al", "Al", "Al", "Al", "P", "P", "P", "P", "Al", "P", "Al", "P", "Al", "P", "Al", "P", "Al", "P", "Al", "P", "Al", "P", "Al", "P", "Al", "P", "Al", "P", "Al", "P", "Al", "P", "Al", "P", "Al", "P", "Al", "P", "Al", "P", "Al", "P", "Al", "P", "Al", "P", "Al", "P", "Al", "P", "Al", "P", "Al", "P", "Al", "P", "Al", "P", "Al", "P", "Al", "P", "Al", "P", "P", "P", "P", "P", "Al", "Al", "Al", "Al", "Al", "Al", "P", "Al", "Al", "P", "P", "P", "Pd", "P", "Pd", "P", "Pd", "Al", "P", "Pd", "Pd", "Al", "Al", "Al", "Pd", "Pd", "Pd", "Pd", "Pd", "Pd", "Pd", "Al", "Pd", "Pd", "Pd", "Pd", "Pd", "Pd", "B", "B", "B", "B", "B", "B", "Pd", "Pd", "Pd", "Pd", "Pd", "Pd", "Pd", "Pd", "Pd", "Pd", "Pd", "Pd", "Pd", "Pd", "Pd", "Pd", "Pd", "Pd", "B", "B", "B", "B", "B", "B", "Pd", "Pd", "Pd", "Pd", "Pd", "Pd", "Pd", "Pd", "Pd", "Pd", "Pd", "Pd", "B", "B", "B", "Pd", "Pd", "Pd", "Pd", "Pd", "Pd", "B", "B", "B", "Pd", "Pd", "Pd", "Pd", "Pd", "Pd", "Pd", "Pd", "Pd", "Pd", "Pd", "Pd"], "cartesian_positions_angstrom": [[-8.917, 4.779, -15.545], [-11.472, 1.997, -15.5], [-1.184, 2.104, -15.621], [-6.232, 2.069, -15.493], [-3.813, 4.808, -15.49], [-14.152, 4.794, -15.491], [-1.974, 5.717, -15.012], [-8.057, 2.998, -14.922], [-13.271, 2.944, -14.973], [-3.035, 2.936, -14.945], [-7.139, 5.76, -14.868], [-12.304, 5.647, -14.794], [-0.342, 2.74, -13.804], [-4.522, 5.65, -13.674], [-15.062, 5.508, -13.647], [-5.581, 2.714, -13.554], [-9.663, 5.014, -13.568], [-10.816, 2.33, -13.531], [-8.374, 1.492, -12.974], [-2.048, 1.319, -12.726], [-13.139, 1.383, -12.791], [-2.443, 4.234, -12.498], [-13.349, 3.891, -12.288], [-7.044, 4.881, -12.2], [-11.125, 4.326, -11.905], [-0.216, 4.175, -11.804], [-4.733, 4.307, -11.782], [-3.844, 2.071, -11.263], [-15.099, 1.843, -11.307], [-9.054, 3.182, -11.32], [-6.591, 2.572, -11.273], [-11.768, 2.255, -10.811], [-1.994, 1.343, -9.816], [-7.763, 5.364, -9.849], [-9.572, 1.472, -9.691], [-11.481, 5.401, -9.758], [-13.536, 1.191, -9.571], [-0.105, 5.335, -9.714], [-3.932, 5.368, -9.723], [-5.825, 1.331, -9.469], [-1.964, 2.668, -7.811], [-13.519, 2.711, -7.763], [-9.622, 2.729, -7.709], [-5.834, 2.772, -7.636], [-11.568, 4.093, -7.772], [-7.742, 4.149, -7.758], [-0.021, 4.038, -7.758], [-3.865, 4.074, -7.747], [-11.607, -0.005, -5.819], [-13.542, 1.364, -5.805], [-7.74, 0.007, -5.805], [-9.675, 1.361, -5.786], [-3.851, -0.006, -5.814], [-5.796, 1.353, -5.762], [-0.0, -0.017, -5.825], [-1.926, 1.362, -5.825], [-9.673, 2.736, -3.869], [-11.608, 4.104, -3.869], [-5.804, 2.736, -3.869], [-7.738, 4.104, -3.869], [-1.935, 2.736, -3.869], [-3.869, 4.104, -3.869], [-13.542, 2.736, -3.869], [0.0, 4.104, -3.869], [-7.738, 0.0, -1.935], [-9.673, 1.368, -1.935], [-3.869, 0.0, -1.935], [-5.804, 1.368, -1.935], [0.0, 0.0, -1.935], [-1.935, 1.368, -1.935], [-11.608, 0.0, -1.935], [-13.542, 1.368, -1.935], [-5.804, 2.736, 0.0], [-7.738, 4.104, 0.0], [-1.935, 2.736, 0.0], [-3.869, 4.104, 0.0], [-13.542, 2.736, 0.0], [0.0, 4.104, 0.0], [-9.673, 2.736, 0.0], [-11.608, 4.104, 0.0], [-3.869, 0.0, 1.935], [-5.804, 1.368, 1.935], [0.0, 0.0, 1.935], [-1.935, 1.368, 1.935], [-11.608, 0.0, 1.935], [-13.542, 1.368, 1.935], [-7.738, 0.0, 1.935], [-9.673, 1.368, 1.935], [-1.935, 2.736, 3.869], [-3.869, 4.104, 3.869], [-13.542, 2.736, 3.869], [0.0, 4.104, 3.869], [-9.673, 2.736, 3.869], [-11.608, 4.104, 3.869], [-5.804, 2.736, 3.869], [-7.738, 4.104, 3.869], [0.029, 0.015, 5.795], [-1.918, 1.353, 5.782], [-11.602, -0.002, 5.829], [-13.519, 1.389, 5.826], [-7.762, 0.017, 5.783], [-9.689, 1.399, 5.852], [-3.858, -0.006, 5.791], [-5.806, 1.347, 5.8], [-3.84, 4.012, 7.657], [-7.741, 4.078, 7.676], [-15.456, 4.121, 7.717], [-11.613, 4.178, 7.828], [-1.871, 2.711, 7.71], [-5.807, 2.72, 7.729], [-13.538, 2.769, 7.777], [-9.701, 2.755, 7.842], [-7.782, 5.457, 9.557], [-3.751, 5.416, 9.507], [-1.81, 1.265, 9.576], [-15.324, 5.377, 9.73], [-11.671, 5.62, 9.762], [-5.698, 1.312, 9.641], [-13.602, 1.561, 9.806], [-9.67, 1.454, 9.849], [-13.932, 3.64, 11.191], [-7.934, 3.968, 11.419], [-7.667, 1.675, 11.548], [-3.533, 4.159, 11.514], [-5.881, 5.05, 11.54], [-2.384, 2.024, 11.7], [-11.787, 4.434, 11.848], [-5.014, 2.38, 11.679], [-10.007, 2.953, 11.877], [-14.55, 1.793, 12.573], [-0.205, 4.64, 12.542], [-10.845, 0.845, 13.03], [-3.775, 0.367, 13.07], [-8.584, 5.217, 13.3], [-13.299, 5.379, 13.586], [-12.256, 2.771, 13.624], [-2.198, 3.731, 13.671], [-1.244, 1.176, 13.676], [-6.694, 3.318, 13.675], [-6.306, 0.886, 13.746], [-9.366, 2.022, 14.8], [-10.506, 4.719, 15.084], [-14.507, 1.993, 15.118], [-4.188, 2.059, 15.085], [-0.062, 4.648, 15.156], [-5.063, 4.806, 15.295], [-3.029, 5.483, 15.089], [-1.029, 2.795, 15.415], [-8.587, 5.641, 15.468], [-11.212, 2.837, 15.524], [-6.009, 2.928, 15.609], [-13.725, 5.596, 15.668], [-7.743, 3.916, 16.298], [-12.87, 3.862, 16.388], [-2.545, 3.94, 16.439], [-6.909, 1.171, 16.307], [-12.024, 1.14, 16.325], [-1.828, 1.157, 16.392], [-5.149, 3.128, 17.583], [-10.274, 3.067, 17.468], [-15.508, 3.035, 17.512], [-4.298, 0.445, 17.622], [-9.414, 0.375, 17.447], [-14.632, 0.298, 17.576], [-7.796, 2.429, 18.764], [-12.986, 2.411, 18.767], [-2.676, 2.43, 18.842], [-6.769, 5.166, 18.791], [-11.887, 5.172, 18.74], [-1.611, 5.168, 18.813], [-5.733, 1.591, 18.987], [-10.938, 1.619, 18.94], [-0.642, 1.61, 18.984], [-3.666, 4.367, 18.943], [-8.794, 4.354, 18.877], [-13.923, 4.344, 19.006], [-5.084, 3.212, 20.263], [-10.211, 3.248, 20.152], [-15.404, 3.25, 20.185], [-4.309, 0.464, 20.292], [-9.452, 0.509, 20.141], [-14.625, 0.518, 20.232], [-7.659, 4.023, 21.192], [-12.801, 4.038, 21.125], [-2.482, 4.004, 21.18], [-6.907, 1.273, 21.17], [-12.025, 1.302, 21.118], [-1.72, 1.284, 21.203], [-8.337, 5.649, 22.43], [-13.521, 5.656, 22.368], [-3.234, 5.645, 22.351], [-5.237, 4.823, 22.656], [-10.382, 4.854, 22.521], [-0.073, 4.84, 22.579], [-4.148, 2.085, 22.666], [-9.313, 2.104, 22.552], [-14.48, 2.117, 22.549], [-6.186, 2.902, 22.393], [-11.347, 2.924, 22.37], [-1.054, 2.923, 22.445], [-7.693, 4.167, 23.883], [-12.886, 4.168, 23.812], [-2.545, 4.204, 23.84], [-6.82, 1.438, 23.849], [-12.006, 1.437, 23.788], [-1.637, 1.435, 23.886], [-5.121, 3.375, 25.076], [-10.281, 3.421, 24.907], [-15.44, 3.426, 25.022], [-4.219, 0.672, 25.117], [-9.398, 0.666, 24.989], [-14.556, 0.672, 24.958]]}}], "notes_on_the_results": {"notes": ["in 2 of its 3 cells the two crystals have mixed, so the interface isn't abrupt: the barrier there is that of the mixed layer found, and not of the contact's own crystal and face, and the interface energy includes the heat of that reaction, as far as this thin cell and short search let it go", "the search could add or remove atoms at the chemical potentials given, as if from a reservoir, and the interface energy includes what that gained; had the two crystals been their only source, with pure elements left over, the same cells would give 0.69 J/m², or less if those elements reacted in turn"]}, "run_times": ["structure search with the learned potential PET-MAD, 3 runs (105 to 272 atoms): 398 to 1,049 s each on 16 vCPUs (Intel Xeon).", "r²SCAN relaxation in our DFT code (272 atoms): 301 s on 60 vCPUs (Intel Xeon).", "r²SCAN single point in our DFT code (272 atoms): 1,345 s on 60 vCPUs (Intel Xeon).", "r²SCAN relaxation in our DFT code, 2 runs (105 to 212 atoms): 172 to 215 s each on 16 vCPUs (AMD EPYC).", "r²SCAN single point in our DFT code, 2 runs (105 to 212 atoms): 350 to 804 s each on 16 vCPUs (Intel Xeon)."]}